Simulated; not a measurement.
{"formula": "MgSnN2", "space_group": "Pna2_1", "property": "large polarons", "method": {"name": "r²SCAN, by Fröhlich's model and Feynman's solution of it, from the band masses, the Born charges and the vibrations at Γ", "program": "dft", "known_error": "In our tests on six simple semiconductors and halides, the electrons' coupling lay within 20% of the value that follows from measurements in five (listed by Devreese, arXiv:cond-mat/0004497) and was half of it in CuCl (whose measured phonon we took from memory), and holes, edges of d or f bands and compounds of Pb, Bi or Po weren't tested."}, "notes": ["Spin–orbit coupling is left out. Where an edge is made of the levels of Sn, other than s levels, it can change that carrier's mass severalfold, and the other values change with the mass.", "Masses are in electron masses, at the polar phonons' energy from each band edge, and α is the Fröhlich coupling. The model leaves out short-range forces, which can trap a carrier whatever its α.", "The remaining notes are on the crystal's structure and ground state.", "The gap in r²SCAN is typically 20 to 30% too narrow, by our tests."], "structure": {"cell": {"a": 5.913, "b": 6.878, "c": 5.477}, "sites": [["Mg", "4a", 0.0831, 0.1245, 0], ["Sn", "4a", 0.0834, 0.6257, 0.0029], ["N", "4a", 0.0788, 0.622, 0.3821], ["N", "4a", 0.0852, 0.1276, 0.3844]], "relaxed_in": "r²SCAN", "starting_structure": "a calculated one from the Materials Project"}, "values": {"electron_frohlich_coupling": 0.428, "electron_polaron_binding_meV": 35, "electron_polaron_mass_m_e": 0.21, "hole_frohlich_coupling": 1.14, "hole_polaron_binding_meV": 96, "hole_polaron_mass_m_e": 1.7, "mean_longitudinal_polar_phonon_meV": 82}, "ground_state": {"method": "r²SCAN", "program": "dft", "energy_above_hull_meV_per_atom": 0, "magnetic_order": "none"}, "notes_on_the_results": {"notes": ["ε∞ is 5.51 and ε₀ is 9.56, and 1/ε∞ − 1/ε₀, as a mean over directions, is 0.0766. The longitudinal polar modes that screen most lie between 72 and 89 meV.", "Electrons, at Γ: the conductivity mass is 0.20, and α uses ⟨√m⟩² = 0.19. Summed over the polar modes, α is 0.43, and with a mean phonon of 82 meV the length √(ħ/2mω) is 15.7 Å. The polaron is bound by 35.5 meV, and its mass is 0.21.", "Holes, at Γ: the conductivity mass is 1.3, and α uses ⟨√m⟩² = 1.4. Summed over the polar modes, α is 1.14, and with a mean phonon of 83 meV the length √(ħ/2mω) is 5.8 Å. That is only a few atomic spacings, so the model's values are rough. The polaron is bound by 95.6 meV, and its mass is 1.7. With the band's anisotropy, the coupling adds to the polaron's mass, to first order, as α = 1.59 would in a round band. By direction and band, the masses run from about 0.18 to 3.0 or more, so one mass stands for them only roughly. The band is no ellipsoid, and by a rough estimate its warping could change the polaron's mass by a tenth to a fifth.", "Each band within 0.12 eV of an edge is calculated out to 0.4 Å⁻¹ from it, and interpolated smoothly between the calculated directions. The conductivity mass is from the carriers' mean squared speed in those bands, by Boltzmann's weights. Their kT is set to two fifths of the phonons' energy, so that a parabolic band's current would be carried at that energy.", "For the coupling and the range of masses, a band is taken as a parabola in each direction, which understates α and the polaron's mass where it flattens further out. Where it doesn't reach the phonons' energy, the parabola is fitted where it comes nearest to that, and is rough. In the coupling, a split-off band counts by its Boltzmann factor at 300 K, or is left out if it's over 0.04 eV away and flat in some direction. A polaron's mass is the conductivity mass times the factor that Feynman's whole solution gives for the ellipsoid that best fits its band."]}, "run_times": {"this_property": ["r²SCAN DFPT Γ-point phonons, permittivity and Born charges with their ground state (16 atoms, 72 k-points, 1,440-point k-mesh for the field's response in a reduced basis): 13 min on 16 vCPUs (Intel Xeon).", "r²SCAN single point with band energies (16 atoms, 48 k-points, bands at 56 k-points): 54 s on 4 vCPUs (Intel Xeon).", "Together these used 3.4 vCPU-hours."]}}